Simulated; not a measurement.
{"formula": "MnO", "space_group": "Fm-3m", "property": "the band gap as a Kohn–Sham gap plus an explicit derivative discontinuity", "method": {"name": "the GLLB-SC potential, starting from the crystal as relaxed in r²SCAN+U (U = 1.7 eV on Mn)", "program": "GPAW 26.7.0", "run_in": "GLLB-SC", "in_general": "Kuisma and colleagues' potential (2010) models exact exchange, and jumps when an electron is added. It runs self-consistently on the ground state's structure, in any antiferromagnetic order, without spin–orbit coupling. Against measured gaps (Tran and Blaha's list, 2017), at measured cells, ours err by 0.35 eV without bias for 29 common s–p semiconductors. They average 0.8 eV too high for 19 wide-gap insulators, and 0.9 too low for four copper(I) compounds. GPAW gives the levels and the discontinuity, and our own scripts find the band edges. Any check in JDFTx uses pseudopotentials from an atomic solver of our own, since it can't read GPAW's files.", "caveats": ["GLLB-SC is erratic for antiferromagnets. In our tests Fe₂O₃'s gap lay 2.8 eV over the measured one, and those of MnO, Cr₂O₃, CoO and NiO 0.3 to 1.3 under."]}, "notes": ["GLLB-SC is erratic for antiferromagnets. In our tests Fe₂O₃'s gap lay 2.8 eV over the measured one, and those of MnO, Cr₂O₃, CoO and NiO 0.3 to 1.3 under. Where a second program found a gap too, that differed from GPAW's by up to 0.9 eV."], "values": {"band_gap_in_GLLB-SC_in_eV": 3.63, "excess_of_the_least_direct_gap_over_the_band_gap_in_GLLB-SC_in_eV": 0.46}, "structure": {"cell": {"a": 4.442}, "sites": [["Mn", "4a", 0, 0, 0], ["O", "4b", 0.5, 0.5, 0.5]], "relaxed_in": "r²SCAN+U (U = 1.7 eV on Mn)", "starting_structure": "a measured one from the Crystallography Open Database"}, "notes_on_the_results": {"notes": ["Band gap in GLLB-SC, by GPAW, on the structure and in the magnetic order that r²SCAN+U gave: 3.63 eV, indirect. The least direct gap is 4.09 eV. That is in the zone of the magnetic cell, which is twice as large as the crystal's primitive cell and folds its bands.", "The Kohn–Sham levels lie 2.55 eV apart, and the derivative discontinuity raises the empty ones by 1.08 eV.", "Band gap in r²SCAN+U itself, by our DFT code in the ground state: 2.09 eV, indirect.", "Moments within atomic spheres in GLLB-SC: Mn 4.65 μB (r²SCAN+U has 4.25)."]}, "run_times": {"this_calculation": ["GPAW, GLLB-SC ground state and band-edge search (4 atoms, 196 k-points, spin-polarised): 1.7 min on 16 vCPUs (Intel Xeon)."]}}